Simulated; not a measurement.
{"formula": "ZrFe5Si3", "space_group": "P4/mmm", "property": "Bader charges", "method": {"name": "r²SCAN, with Bader's analysis of the density", "program": "our DFT code", "known_error": "In our tests on over 100 crystals, our DFT code's and VASP's mean charges of an element differed by 0.01 e in the median, and by about 0.3 e at most, in perchlorates, where our DFT code's match a calculation with all the electrons."}, "notes": ["Sites are numbered by element in the order of the structure's list, and are given only where an element's atoms differ by 0.05 e or more.", "A Bader charge is not an oxidation state: in a salt it's usually smaller, and in an alloy it also counts how the atoms share the space.", "Our own script averages the atoms' charges, and gives any maximum of the density on a bond between two like atoms of a non-metal or metalloid to those atoms.", "Electrons between the atoms, as in an electride, count as an atom's unless the density has a maximum there.", "The remaining notes are on the crystal's structure and ground state.", "r²SCAN puts the magnetic metals Cr, Fe and Co too low in energy beside many of their compounds, so one that has been made can seem unstable, most of all where that element is among its competing phases.", "r²SCAN can give a metal moments that are too large, or that the real one lacks, and can choose the wrong order."], "caution": "The crystal's structure or ground state is in some doubt; see the notes after the results.", "values": {"mean_charges_e": {"Zr": 1.56, "Fe": 0.07, "Si": -0.63}, "charges_of_unlike_sites_e": {"Fe1": 0.15, "Fe2": 0.05, "Si1": -0.38, "Si2": -0.76}, "mean_basin_volumes_Å3": {"Zr": 13.9, "Fe": 11.5, "Si": 15.3}}, "structure": {"cell": {"a": 3.662, "c": 8.728}, "sites": [["Zr", "1a", 0, 0, 0], ["Fe", "1d", 0.5, 0.5, 0.5], ["Fe", "4i", 0, 0.5, 0.3021], ["Si", "1b", 0, 0, 0.5], ["Si", "2h", 0.5, 0.5, 0.1337]], "relaxed_in": "r²SCAN", "starting_structure": "a calculated one, made by putting other elements into a structure from the Materials Project or the Crystallography Open Database and relaxing it with the learned potential PET-OMat"}, "ground_state": {"method": "r²SCAN", "program": "our DFT code", "energy_above_hull_meV_per_atom": 13, "magnetic_order": "antiferromagnetic"}, "notes_on_the_results": {"notes": ["The remaining notes are on the crystal's structure and ground state.", "The crystal's relaxation moved far from the starting structure."]}, "run_times": {"this_property": ["Our DFT code, r²SCAN single point with Bader charges (18 atoms, 392 k-points, spin-polarised): 29 s on 16 vCPUs (AMD EPYC)."]}}